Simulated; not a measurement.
{"formula": "Ca3Rh2As3", "space_group": "Cmcm", "property": "plasma frequency and Fermi velocity", "method": {"name": "r²SCAN", "program": "The DFT code and BoltzTraP2 26.3.1", "known_error": "In our tests on 28 metals, its plasma frequencies missed the measured ones by 13% in the median and were mostly too high, most of all in the magnets Fe and FeSn, at 1.7 and 2.6 times the measured."}, "notes": ["BoltzTraP2 interpolated the bands from 303 irreducible k-points. The sums over the Fermi surface are at 300 K, without spin–orbit coupling. The plasma frequency is Drude's, unscreened. All electrons are taken to have one mean free path λ, which isn't calculated. Correlations that make electrons heavier are left out."], "caution": "The crystal's structure or ground state is in some doubt; see the notes after the results.", "structure": {"cell": {"a": 4.298, "b": 10.694, "c": 14.224}, "sites": [["Ca", "4c", 0, 0.138, 0.25], ["Ca", "8f", 0, 0.4168, 0.1108], ["Rh", "8f", 0, 0.2944, 0.5952], ["As", "4c", 0, 0.8334, 0.25], ["As", "8f", 0, 0.1276, 0.0371]], "relaxed_in": "r²SCAN", "starting_structure": "a calculated one from the Alexandria database"}, "values": {"plasma_frequency_eV": 3.03, "rms_fermi_velocity_1e5_m_per_s": 3.88, "resistivity_times_mean_free_path_1e-16_ohm_m2": 23.3, "lowest_plasma_frequency_eV": 2.08, "highest_plasma_frequency_eV": 4.3, "resistivity_times_mean_free_path_along_best_axis_1e-16_ohm_m2": 13.5, "resistivity_times_mean_free_path_along_worst_axis_1e-16_ohm_m2": 38.3}, "ground_state": {"method": "r²SCAN", "program": "dft", "energy_above_hull_meV_per_atom": 75, "magnetic_order": "none"}, "notes_on_the_results": {"notes": ["The plasma frequency is 4.30 eV along a, 2.19 along b and 2.08 along c, with a root mean square of 3.03. On their own k-mesh, these sums have 0.48 states per eV and atom at the Fermi level.", "The resistivity times λ is 13.5 × 10⁻¹⁶ Ω m² along a, 34.9 along b and 38.3 along c, with a harmonic mean of 23.3.", "The remaining notes are on the crystal's structure and ground state.", "Started from a learned potential's guess instead, DFT relaxes the crystal into another form, with space group Cmcm and 20.59 Å³ per atom, which is 10 meV per atom lower, and which the energy above the hull doesn't count."]}, "run_times": {"this_property": ["r²SCAN single point with band energies, 5 runs (16 atoms, 180 k-points): from 25 s (bands at 134 k-points) to 92 s (bands at 303 k-points) on 16 vCPUs, summing to 4.3 min.", "BoltzTraP2, band interpolation and Boltzmann transport, 3 runs (16 atoms, 9 bands): from 2 s (60 irreducible k-points) to 4 s (303 irreducible k-points) on 4 vCPUs (Intel Xeon), summing to 9 s.", "Together these used 70 vCPU-minutes."]}}